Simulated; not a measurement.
{"formula": "MgSn3Cl8", "space_group": "C222", "property": "refractive index and optical absorption", "method": {"name": "r²SCAN+rVV10 by independent particles, moved to HSE06's gap, without excitons, local fields, phonons or spin–orbit coupling", "program": "dft", "known_error": "In our tests on 54 crystals with direct gaps over 1.2 eV, it missed the refractive index measured below the gap by 3% on average, while Abbe numbers were about a quarter too high, and absorption near the edge was often only half the measured."}, "notes": ["The onsets share the error of HSE06's gap. In our tests on 31 oxides and halides of Zn, Cd, Ga, In, Ge, Sn or Sb, HSE06's gap was nearly always narrower than the measured one, by 0.55 eV on average.", "The remaining notes are on the crystal's structure and ground state.", "The gap of a halide in r²SCAN+rVV10 is typically 25 to 35% too narrow, by our tests.", "With spin–orbit coupling a gap in r²SCAN+rVV10 is usually too narrow, so it needn't be nearer the real one than the gap without."], "caution": "Some of these results are doubtful; see the notes after them.", "values": {"refractive_index_at_long_wavelengths": 2.11, "electronic_permittivity": 4.47, "refractive_index_at_589_nm": 2.31, "refractive_index_at_589_nm_by_polarisation": {"along a": 2.38, "along b": 2.09, "along c": 2.45}, "birefringence_at_long_wavelengths": 0.197, "birefringence_at_589_nm": 0.369, "abbe_number": null, "onset_of_direct_absorption_at_1_per_μm_eV": 2.45, "onset_above_band_gap_eV": 0.05, "onset_of_direct_absorption_at_10_per_μm_eV": 2.72, "direct_absorption_at_589_nm_per_μm": 0, "efficiency_of_an_ideal_solar_cell_0.5_μm_thick_by_direct_absorption_percent": 13.2}, "structure": {"cell": {"a": 7.773, "b": 11.45, "c": 8.039}, "sites": [["Mg", "2a", 0, 0, 0], ["Sn", "2d", 0, 0, 0.5], ["Sn", "4k", 0.25, 0.25, 0.2434], ["Cl", "4g", 0, 0.2195, 0], ["Cl", "4h", 0, 0.2483, 0.5], ["Cl", "8l", 0.2302, 0.0026, 0.222]], "relaxed_in": "r²SCAN+rVV10", "starting_structure": "a calculated one from the Alexandria database"}, "ground_state": {"method": "r²SCAN+rVV10", "program": "dft", "energy_above_hull_meV_per_atom": 89, "magnetic_order": "none"}, "notes_on_the_results": {"notes": ["Every transition is moved up by 0.45 eV, which makes the least direct gap 2.43 eV, as in HSE06. The band gap in HSE06 is 2.40 eV, and without phonons nothing is absorbed between the two.", "The transition across r²SCAN+rVV10's least direct gap, at Γ, is allowed: its Kane energy 2|p|²/m is 2.83 eV, as a mean over polarisations (8.5 along a, 0.00 along b and 0.00 along c).", "Some polarisation reaches 1 per μm at 2.43 eV, and at 3.36 eV all of them do, a spread of 0.93 eV. By axis, it is first reached at 2.43 eV along a, 3.36 eV along b and 2.46 eV along c.", "Up to 9 eV, the mean ε₂, smoothed by 0.1 eV, has peaks of 3.6 at 4.1 eV and 6.1 at 6.0 eV.", "The mean index rises by 0.3375 from 656 to 486 nm, for an Abbe number of 3.9, which doesn't count, since the crystal absorbs at or near those wavelengths.", "Sunlight (AM1.5G) offers 7.5 mA/cm² above the band gap of 2.40 eV, of which a film 500 nm thick on a mirror, with no reflection at its front, absorbs 6.8. With only the radiative loss of a perfect absorber with that gap, a film's efficiency would be 13.2%.", "Spin–orbit coupling, which is left out, narrows the least direct gap by 0.13 eV, and may move the onsets by as much."]}, "run_times": {"this_property": ["HSE06 single point with band energies (12 atoms, 36 k-points, bands at 3 k-points): 30 s on 16 vCPUs (Intel Xeon).", "r²SCAN+rVV10 single point with independent-particle optics (12 atoms, 48 k-points, 117 bands, k·p interpolation between the k-points): 82 s on 4 vCPUs (Intel Xeon).", "r²SCAN+rVV10 single point with independent-particle optics (12 atoms, 48 k-points, 1 k-point for the optics, 23 empty bands): 92 s on 4 vCPUs (Intel Xeon).", "Together these used 20 vCPU-minutes."]}}